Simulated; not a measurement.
{"formula": "MgCu4As2", "space_group": "P4_2/mnm", "property": "optical response and colour of a metal", "method": {"name": "r²SCAN", "program": "dft", "known_error": "In our tests on 21 metals, its reflectance near 633 nm missed the measured one by 4 percentage points in the median, but by 19 to 28 in copper, TiN and AuAl₂, and in an earlier test by 38 in VN."}, "notes": ["The spectrum is that of independent particles, without local fields or spin–orbit coupling. The free electrons' damping isn't calculated, but taken as 0.1 eV. The transitions between bands are smeared by 0.1 eV, and their lifetimes, which would smooth peaks and dips, are left out.", "A reflectance is a flat surface's at normal incidence, and the colour is that of its mirror reflection in daylight. They and ε are means over polarisations. The film is free-standing and has that mean ε, and the sunlight is AM1.5G. The sphere is far smaller than the wavelength, and a value for a range is a mean over photon energy.", "r²SCAN puts the filled d bands of Cu too high, so any transitions from them begin too low, in a true metal by some tenths of an eV.", "The lowest plasmon is taken as the first energy at which ε₁ rises through zero with an ε₂ under 2, or under 5 if that zero is sharp. The strongest peak of energy loss can lie far higher. Over 8 eV ε₁ often grazes zero, so the plasmon can be many eV wide, and another zero could have counted. Its energy hasn't been tested against measurement."], "structure": {"cell": {"a": 7.307, "c": 3.88}, "sites": [["Mg", "2a", 0, 0, 0], ["Cu", "8i", 0.1562, 0.586, 0], ["As", "4f", 0.2816, 0.2816, 0]], "relaxed_in": "r²SCAN", "starting_structure": "a guess, made by putting other elements into a known structure and scaling its cell"}, "values": {"unscreened_plasma_energy_of_free_electrons_eV": 3.22, "least_unscreened_plasma_energy_over_polarisations_eV": 2.61, "polarisation_of_plasmon_and_onset": "along c", "lowest_plasmon_eV": 16.74, "interband_onset_eV": null, "reflectance_percent": {"450 nm": 54, "550 nm": 57, "633 nm": 49, "650 nm": 48}, "permittivity_at_633_nm": {"ε1": 15, "ε2": 20}, "interband_ε2": {"0.5 eV": 19, "0.75 eV": 12, "1 eV": 12, "1.25 eV": 13, "1.5 eV": 14, "2 eV": 21, "3 eV": 15, "5 eV": 8.1}, "colour_CIELAB": {"L*": 79, "a*": -7, "b*": 0, "C*": 7}, "sunlight_absorbed_by_an_opaque_piece_percent": 50, "daylight_through_a_10_nm_film_percent": 16, "width_of_hyperbolic_range_eV": 0.0, "absorption_of_a_small_sphere_in_water_um2_per_um3": {"400 to 700 nm": 11, "700 to 1350 nm": 4.2}, "mean_interband_ε2_from_800_to_2500_nm": 13}, "ground_state": {"method": "r²SCAN", "program": "dft", "energy_above_hull_meV_per_atom": 58, "magnetic_order": "none"}, "notes_on_the_results": {"notes": ["The free electrons' plasma energy is 3.22 eV (2.6 across c and 4.2 along c). The plasmon is given for light polarised along c, where the crystal conducts best. That polarisation's ε₁ first rises through zero at 0.96 eV, but with an ε₂ of 14 that is too damped to count as a plasmon. The lowest zero that is sharp, or has little loss, is the plasmon at 16.74 eV.", "Up to 8 eV, the mean ε₂ of the transitions between bands has a local peak of 31 at 2.3 eV. For light polarised along c, the ε₂ of the transitions between bands is already over 1 at 0.3 eV, the lowest energy that is looked at, so no onset is given. A clear window, in which it stays under 1 just above the plasmon, is looked for only where the plasmon lies under 5 eV.", "At 633 nm, depending on the polarisation, it reflects 52% across c and 42% along c, a contrast of 10 points.", "The absorption of a small sphere of it in water has no strong, clear peak between 0.5 and 5 eV, but rises to 59 μm² per μm³ by 5 eV. The sphere's plasmon needs ε₁ near −3.5 and a small ε₂.", "From 2.90 eV to 3.85 eV, ε₁ is negative for one polarisation and positive for another, and that is the widest of several such stretches. But to count as hyperbolic it has to be larger in size than ε₂ in both, and no such range is 0.05 eV wide. Within that stretch it comes nearest at 3.48 eV, where ε is −2.2 + 11i across c and 1.2 + 13i along c."]}, "run_times": {"this_property": ["r²SCAN single point with independent-particle optics (14 atoms, 300 k-points, 150-point k-mesh for the optics, 181 bands, k·p interpolation between the k-points): 4.8 min on 4 vCPUs (Intel Xeon)."]}}